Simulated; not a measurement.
{"material": "amorphous Zr₀.₇Zn₀.₃O₁.₂₄N₀.₃₁ on 4H-SiC", "family": "amorphous insulators on GaN and silicon carbide", "design": {"channel": "4H-SiC", "host": "Zr", "guest": "Zn", "share": 0.3, "nitrogen": 0.2}, "what": "one periodic stack of amorphous Zr₀.₇Zn₀.₃O₁.₂₄N₀.₃₁ and 4H-SiC(0001), with two interfaces", "formula": "Zn12Zr28C120H24N14O59Si120", "method": "Quenched from the melt with the learned potential PET-MAD, and partly relaxed in r²SCAN with the channel's inner planes held. The barriers use this stack's line-up, HSE06 edges for the channel, and dielectric-dependent PBE0 edges for the vibrating glass. The channel is two mirrored halves, whose backs are capped with hydrogen and face each other across a gap.", "check_against_measurements": {"summary": "Barriers for holes were compared with 18 photoemission values from three groups, mostly of simple oxides on GaN. A change of insulator within one group's values was 0.63 eV off, against 1.03 eV for predicting no change, but among the metal oxides alone it was hardly better than predicting no change. Barriers for electrons failed the same check (1.6 eV off, no better than no change), and oxynitrides, the interface's own dipole and the other properties are unchecked.", "properties": {"barrier for holes": {"bar": "missed, with an error in a change of 0.63 eV, where 0.5 was allowed and predicting no change gives 1.03", "least_change_taken_as_resolved": "0.65 eV"}}, "failed": {"barrier for electrons": "an error in a change of 1.63 eV, against a bar of 0.50 and 1.60 for predicting no change"}}, "known_limit": "Against 12 measured cases on GaN and SiC, ten of this method's conduction edges were within about 0.8 eV, as often high as low. MgO's was about 3 eV too low, and that of an oxide of Al and Ti 1.5 eV too high. So a change in the barrier for electrons between insulators was no better than predicting none.", "caveats": ["By our own rule, a cell is partly crystallised if its cations' strongest Bragg peak is over half a perfect crystal's. Glassy ones have 0.15 to 0.4 of it, and some lie between.", "The hybrid's gaps of these glasses can miss those of real films by about 2 eV either way. Silica's is 9.9 eV against a measured 8.9 (Afanas'ev and Stesmans, 2000), and MgO's barriers on GaN are 2.3 eV for holes and 0.1 for electrons, against a measured 1.2 and 2.8 (Supardan and colleagues, 2019)."], "quench_ps": 13.8, "partly_crystallised": false, "strongest_bragg_peak_of_the_cations": 0.374, "barriers_ev": {"electrons": -0.039, "holes": 1.053}, "r2scan_gap_at_one_k_point_ev": 2.408, "largest_force_left_ev_angstrom": 0.052, "structure_from_learned_potential": {"lattice_angstrom": [[9.228, 5.328, 0.0], [-9.228, 5.328, 0.0], [0.0, 0.0, 43.838]], "sites_fractional": [["Si", 0.9962, 0.4988, 0.625], ["Si", 0.1657, 0.8351, 0.6266], ["Si", 0.0005, 0.003, 0.6266], ["Si", 0.1652, 0.3375, 0.6241], ["Si", 0.3303, 0.6655, 0.6247], ["Si", 0.3298, 0.1674, 0.6261], ["Si", 0.4974, 0.4991, 0.625], ["Si", 0.6627, 0.831, 0.6251], ["Si", 0.494, 0.9989, 0.6263], ["Si", 0.6653, 0.3314, 0.6257], ["Si", 0.83, 0.6653, 0.6262], ["Si", 0.8293, 0.1637, 0.6255], ["C", 0.1636, 0.6661, 0.6113], ["C", 0.3304, 0.0007, 0.611], ["C", 0.1647, 0.1687, 0.6109], ["C", 0.3328, 0.5013, 0.6103], ["C", 0.4978, 0.8334, 0.6113], ["C", 0.4988, 0.3325, 0.6117], ["C", 0.6654, 0.6665, 0.6113], ["C", 0.8309, 0.9979, 0.6116], ["C", 0.6632, 0.1645, 0.6115], ["C", 0.8304, 0.4999, 0.6113], ["C", 0.9971, 0.8331, 0.6123], ["C", 0.9955, 0.3322, 0.6111], ["Si", 0.1661, 0.6668, 0.568], ["Si", 0.3328, 0.0002, 0.5681], ["Si", 0.1663, 0.1666, 0.5679], ["Si", 0.3333, 0.5002, 0.5675], ["Si", 0.4997, 0.8336, 0.5679], ["Si", 0.4997, 0.3328, 0.5681], ["Si", 0.6668, 0.6669, 0.5678], ["Si", 0.833, 0.9995, 0.568], ["Si", 0.6657, 0.1661, 0.568], ["Si", 0.8328, 0.5003, 0.5679], ["Si", 0.9995, 0.8334, 0.5684], ["Si", 0.999, 0.333, 0.5678], ["C", 0.1667, 0.5, 0.5535], ["C", 0.3333, 0.8333, 0.5535], ["C", 0.1667, 1.0, 0.5535], ["C", 0.3333, 0.3333, 0.5535], ["C", 0.5, 0.6667, 0.5535], ["C", 0.5, 0.1667, 0.5535], ["C", 0.6667, 0.5, 0.5535], ["C", 0.8333, 0.8333, 0.5535], ["C", 0.6667, 1.0, 0.5535], ["C", 0.8333, 0.3333, 0.5535], ["C", 0.0, 0.6667, 0.5535], ["C", 0.0, 0.1667, 0.5535], ["Si", 0.1667, 0.5, 0.5103], ["Si", 0.3333, 0.8333, 0.5103], ["Si", 0.1667, 1.0, 0.5103], ["Si", 0.3333, 0.3333, 0.5103], ["Si", 0.5, 0.6667, 0.5103], ["Si", 0.5, 0.1667, 0.5103], ["Si", 0.6667, 0.5, 0.5103], ["Si", 0.8333, 0.8333, 0.5103], ["Si", 0.6667, 1.0, 0.5103], ["Si", 0.8333, 0.3333, 0.5103], ["Si", 0.0, 0.6667, 0.5103], ["Si", 0.0, 0.1667, 0.5103], ["C", 0.1667, 0.6667, 0.4959], ["C", 0.3333, 0.0, 0.4959], ["C", 0.1667, 0.1667, 0.4959], ["C", 0.3333, 0.5, 0.4959], ["C", 0.5, 0.8333, 0.4959], ["C", 0.5, 0.3333, 0.4959], ["C", 0.6667, 0.6667, 0.4959], ["C", 0.8333, 0.0, 0.4959], ["C", 0.6667, 0.1667, 0.4959], ["C", 0.8333, 0.5, 0.4959], ["C", 0.0, 0.8333, 0.4959], ["C", 0.0, 0.3333, 0.4959], ["Si", 0.1667, 0.6667, 0.4528], ["Si", 0.3333, 0.0, 0.4528], ["Si", 0.1667, 0.1667, 0.4528], ["Si", 0.3333, 0.5, 0.4528], ["Si", 0.5, 0.8333, 0.4528], ["Si", 0.5, 0.3333, 0.4528], ["Si", 0.6667, 0.6667, 0.4528], ["Si", 0.8333, 0.0, 0.4528], ["Si", 0.6667, 0.1667, 0.4528], ["Si", 0.8333, 0.5, 0.4528], ["Si", 0.0, 0.8333, 0.4528], ["Si", 0.0, 0.3333, 0.4528], ["C", 1.0, 0.5, 0.4386], ["C", 0.1667, 0.8333, 0.4386], ["C", 0.0, 0.0, 0.4386], ["C", 0.1667, 0.3333, 0.4386], ["C", 0.3333, 0.6667, 0.4386], ["C", 0.3333, 0.1667, 0.4386], ["C", 0.5, 0.5, 0.4386], ["C", 0.6667, 0.8333, 0.4386], ["C", 0.5, 1.0, 0.4386], ["C", 0.6667, 0.3333, 0.4386], ["C", 0.8333, 0.6667, 0.4386], ["C", 0.8333, 0.1667, 0.4386], ["Si", 1.0, 0.5, 0.3954], ["Si", 0.1667, 0.8333, 0.3954], ["Si", 0.0, 0.0, 0.3954], ["Si", 0.1667, 0.3333, 0.3954], ["Si", 0.3333, 0.6667, 0.3954], ["Si", 0.3333, 0.1667, 0.3954], ["Si", 0.5, 0.5, 0.3954], ["Si", 0.6667, 0.8333, 0.3954], ["Si", 0.5, 1.0, 0.3954], ["Si", 0.6667, 0.3333, 0.3954], ["Si", 0.8333, 0.6667, 0.3954], ["Si", 0.8333, 0.1667, 0.3954], ["C", 0.1667, 0.6667, 0.381], ["C", 0.3333, 0.0, 0.381], ["C", 0.1667, 0.1667, 0.381], ["C", 0.3333, 0.5, 0.381], ["C", 0.5, 0.8333, 0.381], ["C", 0.5, 0.3333, 0.381], ["C", 0.6667, 0.6667, 0.381], ["C", 0.8333, 0.0, 0.381], ["C", 0.6667, 0.1667, 0.381], ["C", 0.8333, 0.5, 0.381], ["C", 0.0, 0.8333, 0.381], ["C", 0.0, 0.3333, 0.381], ["H", 0.1667, 0.6667, 0.3566], ["H", 0.3333, 0.0, 0.3566], ["H", 0.1667, 0.1667, 0.3566], ["H", 0.3333, 0.5, 0.3566], ["H", 0.5, 0.8333, 0.3566], ["H", 0.5, 0.3333, 0.3566], ["H", 0.6667, 0.6667, 0.3566], ["H", 0.8333, 0.0, 0.3566], ["H", 0.6667, 0.1667, 0.3566], ["H", 0.8333, 0.5, 0.3566], ["H", 0.0, 0.8333, 0.3566], ["H", 0.0, 0.3333, 0.3566], ["Si", 0.0054, 0.5065, 0.0002], ["Si", 0.171, 0.8414, 1.0], ["Si", 0.0021, 0.0013, 0.0019], ["Si", 0.1703, 0.3362, 0.0019], ["Si", 0.338, 0.6729, 0.9994], ["Si", 0.3402, 0.1744, 0.0001], ["Si", 0.5021, 0.5071, 0.0009], ["Si", 0.6689, 0.8419, 0.0007], ["Si", 0.5002, 0.0057, 0.9995], ["Si", 0.672, 0.3398, 0.9999], ["Si", 0.833, 0.6722, 0.9966], ["Si", 0.8409, 0.1713, 0.0001], ["C", 0.1712, 0.6735, 0.0137], ["C", 0.3363, 0.0066, 0.0145], ["C", 0.1713, 0.1696, 0.0148], ["C", 0.335, 0.5048, 0.0148], ["C", 0.5016, 0.8399, 0.0145], ["C", 0.5053, 0.3399, 0.0142], ["C", 0.6693, 0.6733, 0.0136], ["C", 0.8366, 0.0049, 0.015], ["C", 0.6709, 0.171, 0.013], ["C", 0.8367, 0.5063, 0.0133], ["C", 0.0011, 0.8339, 0.014], ["C", 0.0038, 0.3382, 0.0149], ["Si", 0.1674, 0.6679, 0.0571], ["Si", 0.3337, 0.0009, 0.0575], ["Si", 0.1677, 0.167, 0.0578], ["Si", 0.3336, 0.5012, 0.0577], ["Si", 0.4999, 0.8344, 0.0574], ["Si", 0.5011, 0.3344, 0.0575], ["Si", 0.6676, 0.6679, 0.057], ["Si", 0.8336, 0.0007, 0.0578], ["Si", 0.6674, 0.1673, 0.057], ["Si", 0.8338, 0.5015, 0.0569], ["Si", 0.9997, 0.8324, 0.0571], ["Si", 0.0004, 0.3341, 0.0577], ["C", 0.1667, 0.5, 0.0717], ["C", 0.3333, 0.8333, 0.0717], ["C", 0.1667, 1.0, 0.0717], ["C", 0.3333, 0.3333, 0.0717], ["C", 0.5, 0.6667, 0.0717], ["C", 0.5, 0.1667, 0.0717], ["C", 0.6667, 0.5, 0.0717], ["C", 0.8333, 0.8333, 0.0717], ["C", 0.6667, 1.0, 0.0717], ["C", 0.8333, 0.3333, 0.0717], ["C", 0.0, 0.6667, 0.0717], ["C", 0.0, 0.1667, 0.0717], ["Si", 0.1667, 0.5, 0.1149], ["Si", 0.3333, 0.8333, 0.1149], ["Si", 0.1667, 1.0, 0.1149], ["Si", 0.3333, 0.3333, 0.1149], ["Si", 0.5, 0.6667, 0.1149], ["Si", 0.5, 0.1667, 0.1149], ["Si", 0.6667, 0.5, 0.1149], ["Si", 0.8333, 0.8333, 0.1149], ["Si", 0.6667, 1.0, 0.1149], ["Si", 0.8333, 0.3333, 0.1149], ["Si", 0.0, 0.6667, 0.1149], ["Si", 0.0, 0.1667, 0.1149], ["C", 0.1667, 0.6667, 0.1293], ["C", 0.3333, 0.0, 0.1293], ["C", 0.1667, 0.1667, 0.1293], ["C", 0.3333, 0.5, 0.1293], ["C", 0.5, 0.8333, 0.1293], ["C", 0.5, 0.3333, 0.1293], ["C", 0.6667, 0.6667, 0.1293], ["C", 0.8333, 0.0, 0.1293], ["C", 0.6667, 0.1667, 0.1293], ["C", 0.8333, 0.5, 0.1293], ["C", 0.0, 0.8333, 0.1293], ["C", 0.0, 0.3333, 0.1293], ["Si", 0.1667, 0.6667, 0.1723], ["Si", 0.3333, 0.0, 0.1723], ["Si", 0.1667, 0.1667, 0.1723], ["Si", 0.3333, 0.5, 0.1723], ["Si", 0.5, 0.8333, 0.1723], ["Si", 0.5, 0.3333, 0.1723], ["Si", 0.6667, 0.6667, 0.1723], ["Si", 0.8333, 0.0, 0.1723], ["Si", 0.6667, 0.1667, 0.1723], ["Si", 0.8333, 0.5, 0.1723], ["Si", 0.0, 0.8333, 0.1723], ["Si", 0.0, 0.3333, 0.1723], ["C", 1.0, 0.5, 0.1865], ["C", 0.1667, 0.8333, 0.1865], ["C", 0.0, 0.0, 0.1865], ["C", 0.1667, 0.3333, 0.1865], ["C", 0.3333, 0.6667, 0.1865], ["C", 0.3333, 0.1667, 0.1865], ["C", 0.5, 0.5, 0.1865], ["C", 0.6667, 0.8333, 0.1865], ["C", 0.5, 1.0, 0.1865], ["C", 0.6667, 0.3333, 0.1865], ["C", 0.8333, 0.6667, 0.1865], ["C", 0.8333, 0.1667, 0.1865], ["Si", 1.0, 0.5, 0.2297], ["Si", 0.1667, 0.8333, 0.2297], ["Si", 0.0, 0.0, 0.2297], ["Si", 0.1667, 0.3333, 0.2297], ["Si", 0.3333, 0.6667, 0.2297], ["Si", 0.3333, 0.1667, 0.2297], ["Si", 0.5, 0.5, 0.2297], ["Si", 0.6667, 0.8333, 0.2297], ["Si", 0.5, 1.0, 0.2297], ["Si", 0.6667, 0.3333, 0.2297], ["Si", 0.8333, 0.6667, 0.2297], ["Si", 0.8333, 0.1667, 0.2297], ["C", 0.1667, 0.6667, 0.2441], ["C", 0.3333, 0.0, 0.2441], ["C", 0.1667, 0.1667, 0.2441], ["C", 0.3333, 0.5, 0.2441], ["C", 0.5, 0.8333, 0.2441], ["C", 0.5, 0.3333, 0.2441], ["C", 0.6667, 0.6667, 0.2441], ["C", 0.8333, 0.0, 0.2441], ["C", 0.6667, 0.1667, 0.2441], ["C", 0.8333, 0.5, 0.2441], ["C", 0.0, 0.8333, 0.2441], ["C", 0.0, 0.3333, 0.2441], ["H", 0.1667, 0.6667, 0.2685], ["H", 0.3333, 0.0, 0.2685], ["H", 0.1667, 0.1667, 0.2685], ["H", 0.3333, 0.5, 0.2685], ["H", 0.5, 0.8333, 0.2685], ["H", 0.5, 0.3333, 0.2685], ["H", 0.6667, 0.6667, 0.2685], ["H", 0.8333, 0.0, 0.2685], ["H", 0.6667, 0.1667, 0.2685], ["H", 0.8333, 0.5, 0.2685], ["H", 0.0, 0.8333, 0.2685], ["H", 0.0, 0.3333, 0.2685], ["O", 0.8204, 0.1501, 0.6631], ["N", 0.0846, 0.3581, 0.8373], ["O", 0.6538, 0.4723, 0.7169], ["O", 0.1702, 0.353, 0.6615], ["O", 0.4958, 0.5046, 0.9636], ["N", 0.7018, 0.0576, 0.8479], ["Zr", 0.4784, 0.8261, 0.6929], ["Zr", 0.5305, 0.3829, 0.9326], ["N", 0.6506, 0.9875, 0.7178], ["Zr", 0.8323, 0.4681, 0.6957], ["O", 0.3061, 0.7815, 0.7229], ["N", 0.825, 0.6727, 0.9574], ["Zn", 0.7103, 0.7288, 0.9338], ["O", 0.9181, 0.0403, 0.8977], ["N", 0.3484, 0.6753, 0.9602], ["N", 0.7387, 0.0568, 0.7825], ["O", 0.3696, 0.4124, 0.911], ["Zr", 0.5001, 0.8445, 0.9347], ["O", 0.8749, 0.7864, 0.8781], ["Zr", 0.4951, 0.3157, 0.7484], ["Zr", 0.0697, 0.9894, 0.8731], ["O", 0.7736, 0.6233, 0.8257], ["O", 0.5046, 0.5082, 0.662], ["Zn", 0.0023, 0.7372, 0.9366], ["Zr", 0.6135, 0.1709, 0.8683], ["Zr", 0.3048, 0.0411, 0.8105], ["O", 0.4076, 0.9254, 0.904], ["Zr", 0.1161, 0.7679, 0.7521], ["O", 0.6546, 0.8226, 0.6644], ["N", 0.5979, 0.7716, 0.9033], ["Zn", 0.6074, 0.0945, 0.7541], ["O", 0.9996, 0.0054, 0.9649], ["O", 0.9392, 0.6415, 0.7792], ["O", 0.152, 0.9529, 0.7242], ["O", 0.242, 0.168, 0.8467], ["O", 0.4918, 0.1474, 0.7243], ["N", 0.3215, 0.1698, 0.6655], ["O", 0.8256, 0.3127, 0.7211], ["O", 0.3552, 0.226, 0.7888], ["Zr", 0.3259, 0.0204, 0.6921], ["Zr", 0.8916, 0.1547, 0.8154], ["Zn", 0.9634, 0.7921, 0.8118], ["O", 0.4783, 0.6486, 0.7167], ["O", 0.6762, 0.3409, 0.9612], ["O", 0.9358, 0.002, 0.8381], ["Zr", 0.0271, 0.1482, 0.9341], ["O", 0.2076, 0.6737, 0.7798], ["Zn", 0.3809, 0.3193, 0.8738], ["O", 0.1493, 0.4526, 0.7364], ["N", 0.0615, 0.1977, 0.7833], ["O", 0.1709, 0.3283, 0.9642], ["O", 0.4608, 0.207, 0.9019], ["O", 0.9899, 0.4988, 0.663], ["Zr", 0.1786, 0.2155, 0.6888], ["Zr", 0.2606, 0.808, 0.8672], ["O", 0.1393, 0.8857, 0.8412], ["Zr", 0.0633, 0.4603, 0.8748], ["Zr", 0.9724, 0.2887, 0.7495], ["O", 0.9967, 0.1467, 0.7198], ["Zn", 0.6916, 0.8901, 0.7527], ["O", 0.12, 0.9277, 0.7831], ["O", 0.4871, 0.0045, 0.9618], ["O", 0.3001, 0.262, 0.7284], ["N", 0.168, 0.8385, 0.6656], ["O", 0.4283, 0.4797, 0.8437], ["O", 0.3606, 0.186, 0.9622], ["Zn", 0.0035, 0.8416, 0.6854], ["O", 0.7939, 0.8168, 0.7176], ["Zr", 0.5554, 0.6047, 0.8057], ["O", 0.6321, 0.2729, 0.7749], ["Zr", 0.6366, 0.6293, 0.695], ["O", 0.1361, 0.8563, 0.9023], ["N", 0.0027, 0.0138, 0.6662], ["O", 0.9179, 0.3693, 0.7903], ["Zr", 0.8219, 0.5794, 0.8693], ["O", 0.0431, 0.6141, 0.8499], ["Zn", 0.6574, 0.1526, 0.6882], ["O", 0.4223, 0.9764, 0.787], ["O", 0.8208, 0.657, 0.6653], ["O", 0.0069, 0.5024, 0.963], ["O", 0.9122, 0.4961, 0.9011], ["O", 0.4188, 0.0288, 0.848], ["Zr", 0.2303, 0.3127, 0.8134], ["O", 0.6574, 0.4981, 0.8985], ["Zr", 0.8307, 0.9992, 0.6933], ["Zr", 0.3102, 0.0218, 0.9289], ["O", 0.6288, 0.7759, 0.8353], ["O", 0.1777, 0.1095, 0.9123], ["O", 0.6659, 0.8591, 0.9635], ["O", 0.1798, 0.8605, 0.9624], ["O", 0.3443, 0.4834, 0.7856], ["Zr", 0.2627, 0.4991, 0.9317], ["O", 0.7247, 0.3647, 0.8444], ["O", 0.6183, 0.4996, 0.7771], ["O", 0.9964, 0.6467, 0.7164], ["O", 0.8617, 0.1822, 0.9622], ["N", 0.4856, 0.9943, 0.6659], ["Zr", 0.7727, 0.4508, 0.7967], ["O", 0.0432, 0.3432, 0.9152], ["N", 0.2536, 0.6127, 0.8929], ["O", 0.3289, 0.668, 0.6622], ["N", 0.5339, 0.7529, 0.7787], ["Zn", 0.4411, 0.6447, 0.8703], ["Zr", 0.8488, 0.3434, 0.9351], ["Zr", 0.5487, 0.9108, 0.8108], ["O", 0.3746, 0.7575, 0.8394], ["Zn", 0.1576, 0.6647, 0.6827], ["O", 0.6824, 0.3322, 0.6634], ["Zr", 0.3374, 0.6231, 0.7536], ["Zn", 0.1346, 0.0985, 0.7554], ["O", 0.7157, 0.1886, 0.9069], ["Zr", 0.7464, 0.9044, 0.8695], ["Zn", 0.1007, 0.5282, 0.8102]]}, "structure_after_r2scan": {"lattice_angstrom": [[9.228, 5.328, 0.0], [-9.228, 5.328, 0.0], [0.0, 0.0, 43.838]], "sites_fractional": [["Si", 0.9953, 0.4961, 0.6246], ["Si", 0.1644, 0.8321, 0.6263], ["Si", 0.9993, 0.0001, 0.6264], ["Si", 0.1642, 0.3346, 0.6239], ["Si", 0.3293, 0.6625, 0.6242], ["Si", 0.3285, 0.1648, 0.6257], ["Si", 0.4965, 0.4963, 0.6246], ["Si", 0.6612, 0.8277, 0.6248], ["Si", 0.4927, 0.9956, 0.6263], ["Si", 0.6647, 0.3285, 0.6255], ["Si", 0.8287, 0.6618, 0.6259], ["Si", 0.8277, 0.1606, 0.6254], ["C", 0.1628, 0.6637, 0.611], ["C", 0.3296, 0.9983, 0.6109], ["C", 0.1635, 0.1663, 0.6106], ["C", 0.3317, 0.4985, 0.6101], ["C", 0.4969, 0.8308, 0.6111], ["C", 0.4983, 0.3301, 0.6115], ["C", 0.6644, 0.6639, 0.6109], ["C", 0.8298, 0.9954, 0.6114], ["C", 0.6621, 0.1617, 0.6113], ["C", 0.8296, 0.4973, 0.611], ["C", 0.996, 0.8305, 0.6121], ["C", 0.9945, 0.3294, 0.611], ["Si", 0.1659, 0.6663, 0.5679], ["Si", 0.3327, 0.9998, 0.568], ["Si", 0.166, 0.1662, 0.5678], ["Si", 0.3332, 0.4998, 0.5674], ["Si", 0.4996, 0.8333, 0.5679], ["Si", 0.4996, 0.3323, 0.5681], ["Si", 0.6667, 0.6665, 0.5678], ["Si", 0.8328, 0.999, 0.568], ["Si", 0.6654, 0.1655, 0.5681], ["Si", 0.8326, 0.4998, 0.5678], ["Si", 0.9992, 0.8329, 0.5684], ["Si", 0.9987, 0.3324, 0.5678], ["C", 0.1667, 0.5, 0.5535], ["C", 0.3333, 0.8333, 0.5535], ["C", 0.1667, 1.0, 0.5535], ["C", 0.3333, 0.3333, 0.5535], ["C", 0.5, 0.6667, 0.5535], ["C", 0.5, 0.1667, 0.5535], ["C", 0.6667, 0.5, 0.5535], ["C", 0.8333, 0.8333, 0.5535], ["C", 0.6667, 1.0, 0.5535], ["C", 0.8333, 0.3333, 0.5535], ["C", 0.0, 0.6667, 0.5535], ["C", 0.0, 0.1667, 0.5535], ["Si", 0.1667, 0.5, 0.5103], ["Si", 0.3333, 0.8333, 0.5103], ["Si", 0.1667, 1.0, 0.5103], ["Si", 0.3333, 0.3333, 0.5103], ["Si", 0.5, 0.6667, 0.5103], ["Si", 0.5, 0.1667, 0.5103], ["Si", 0.6667, 0.5, 0.5103], ["Si", 0.8333, 0.8333, 0.5103], ["Si", 0.6667, 1.0, 0.5103], ["Si", 0.8333, 0.3333, 0.5103], ["Si", 0.0, 0.6667, 0.5103], ["Si", 0.0, 0.1667, 0.5103], ["C", 0.1667, 0.6667, 0.4959], ["C", 0.3333, 0.0, 0.4959], ["C", 0.1667, 0.1667, 0.4959], ["C", 0.3333, 0.5, 0.4959], ["C", 0.5, 0.8333, 0.4959], ["C", 0.5, 0.3333, 0.4959], ["C", 0.6667, 0.6667, 0.4959], ["C", 0.8333, 0.0, 0.4959], ["C", 0.6667, 0.1667, 0.4959], ["C", 0.8333, 0.5, 0.4959], ["C", 0.0, 0.8333, 0.4959], ["C", 0.0, 0.3333, 0.4959], ["Si", 0.1667, 0.6667, 0.4528], ["Si", 0.3333, 0.0, 0.4528], ["Si", 0.1667, 0.1667, 0.4528], ["Si", 0.3333, 0.5, 0.4528], ["Si", 0.5, 0.8333, 0.4528], ["Si", 0.5, 0.3333, 0.4528], ["Si", 0.6667, 0.6667, 0.4528], ["Si", 0.8333, 0.0, 0.4528], ["Si", 0.6667, 0.1667, 0.4528], ["Si", 0.8333, 0.5, 0.4528], ["Si", 0.0, 0.8333, 0.4528], ["Si", 0.0, 0.3333, 0.4528], ["C", 1.0, 0.5, 0.4386], ["C", 0.1667, 0.8333, 0.4386], ["C", 0.0, 0.0, 0.4386], ["C", 0.1667, 0.3333, 0.4386], ["C", 0.3333, 0.6667, 0.4386], ["C", 0.3333, 0.1667, 0.4386], ["C", 0.5, 0.5, 0.4386], ["C", 0.6667, 0.8333, 0.4386], ["C", 0.5, 1.0, 0.4386], ["C", 0.6667, 0.3333, 0.4386], ["C", 0.8333, 0.6667, 0.4386], ["C", 0.8333, 0.1667, 0.4386], ["Si", 1.0, 0.5, 0.3954], ["Si", 0.1667, 0.8333, 0.3954], ["Si", 0.0, 0.0, 0.3954], ["Si", 0.1667, 0.3333, 0.3954], ["Si", 0.3333, 0.6667, 0.3954], ["Si", 0.3333, 0.1667, 0.3954], ["Si", 0.5, 0.5, 0.3954], ["Si", 0.6667, 0.8333, 0.3954], ["Si", 0.5, 1.0, 0.3954], ["Si", 0.6667, 0.3333, 0.3954], ["Si", 0.8333, 0.6667, 0.3954], ["Si", 0.8333, 0.1667, 0.3954], ["C", 0.1667, 0.6667, 0.381], ["C", 0.3333, 0.0, 0.381], ["C", 0.1667, 0.1667, 0.381], ["C", 0.3333, 0.5, 0.381], ["C", 0.5, 0.8333, 0.381], ["C", 0.5, 0.3333, 0.381], ["C", 0.6667, 0.6667, 0.381], ["C", 0.8333, 0.0, 0.381], ["C", 0.6667, 0.1667, 0.381], ["C", 0.8333, 0.5, 0.381], ["C", 0.0, 0.8333, 0.381], ["C", 0.0, 0.3333, 0.381], ["H", 0.1667, 0.6667, 0.3566], ["H", 0.3333, 0.0, 0.3566], ["H", 0.1667, 0.1667, 0.3566], ["H", 0.3333, 0.5, 0.3566], ["H", 0.5, 0.8333, 0.3566], ["H", 0.5, 0.3333, 0.3566], ["H", 0.6667, 0.6667, 0.3566], ["H", 0.8333, 0.0, 0.3566], ["H", 0.6667, 0.1667, 0.3566], ["H", 0.8333, 0.5, 0.3566], ["H", 0.0, 0.8333, 0.3566], ["H", 0.0, 0.3333, 0.3566], ["Si", 0.0042, 0.5025, 0.9997], ["Si", 0.1702, 0.8382, 0.0002], ["Si", 0.002, 0.9985, 0.0019], ["Si", 0.1696, 0.333, 0.0015], ["Si", 0.3376, 0.67, 0.9988], ["Si", 0.339, 0.1704, 0.9998], ["Si", 0.5013, 0.5039, 0.0004], ["Si", 0.6697, 0.8392, 0.0007], ["Si", 0.4995, 0.0026, 0.9994], ["Si", 0.6718, 0.3364, 0.9996], ["Si", 0.833, 0.6687, 0.9964], ["Si", 0.8411, 0.1678, 0.0002], ["C", 0.1703, 0.6701, 0.0133], ["C", 0.336, 0.0039, 0.0145], ["C", 0.1709, 0.1672, 0.0146], ["C", 0.3347, 0.5021, 0.0144], ["C", 0.5016, 0.8372, 0.0142], ["C", 0.5048, 0.337, 0.0138], ["C", 0.6686, 0.6701, 0.0134], ["C", 0.8367, 0.0019, 0.0152], ["C", 0.6706, 0.168, 0.0128], ["C", 0.8364, 0.5031, 0.0132], ["C", 0.0007, 0.8314, 0.0141], ["C", 0.0038, 0.3357, 0.0147], ["Si", 0.1673, 0.6672, 0.0569], ["Si", 0.3336, 0.0006, 0.0575], ["Si", 0.1677, 0.1666, 0.0576], ["Si", 0.3335, 0.5007, 0.0574], ["Si", 0.4997, 0.8338, 0.0572], ["Si", 0.501, 0.3339, 0.0573], ["Si", 0.6674, 0.6672, 0.0569], ["Si", 0.8336, 0.0003, 0.0578], ["Si", 0.6674, 0.1667, 0.0569], ["Si", 0.8338, 0.501, 0.0567], ["Si", 0.9995, 0.832, 0.0572], ["Si", 0.0004, 0.3337, 0.0575], ["C", 0.1667, 0.5, 0.0717], ["C", 0.3333, 0.8333, 0.0717], ["C", 0.1667, 1.0, 0.0717], ["C", 0.3333, 0.3333, 0.0717], ["C", 0.5, 0.6667, 0.0717], ["C", 0.5, 0.1667, 0.0717], ["C", 0.6667, 0.5, 0.0717], ["C", 0.8333, 0.8333, 0.0717], ["C", 0.6667, 1.0, 0.0717], ["C", 0.8333, 0.3333, 0.0717], ["C", 0.0, 0.6667, 0.0717], ["C", 0.0, 0.1667, 0.0717], ["Si", 0.1667, 0.5, 0.1149], ["Si", 0.3333, 0.8333, 0.1149], ["Si", 0.1667, 1.0, 0.1149], ["Si", 0.3333, 0.3333, 0.1149], ["Si", 0.5, 0.6667, 0.1149], ["Si", 0.5, 0.1667, 0.1149], ["Si", 0.6667, 0.5, 0.1149], ["Si", 0.8333, 0.8333, 0.1149], ["Si", 0.6667, 1.0, 0.1149], ["Si", 0.8333, 0.3333, 0.1149], ["Si", 0.0, 0.6667, 0.1149], ["Si", 0.0, 0.1667, 0.1149], ["C", 0.1667, 0.6667, 0.1293], ["C", 0.3333, 0.0, 0.1293], ["C", 0.1667, 0.1667, 0.1293], ["C", 0.3333, 0.5, 0.1293], ["C", 0.5, 0.8333, 0.1293], ["C", 0.5, 0.3333, 0.1293], ["C", 0.6667, 0.6667, 0.1293], ["C", 0.8333, 0.0, 0.1293], ["C", 0.6667, 0.1667, 0.1293], ["C", 0.8333, 0.5, 0.1293], ["C", 0.0, 0.8333, 0.1293], ["C", 0.0, 0.3333, 0.1293], ["Si", 0.1667, 0.6667, 0.1723], ["Si", 0.3333, 0.0, 0.1723], ["Si", 0.1667, 0.1667, 0.1723], ["Si", 0.3333, 0.5, 0.1723], ["Si", 0.5, 0.8333, 0.1723], ["Si", 0.5, 0.3333, 0.1723], ["Si", 0.6667, 0.6667, 0.1723], ["Si", 0.8333, 0.0, 0.1723], ["Si", 0.6667, 0.1667, 0.1723], ["Si", 0.8333, 0.5, 0.1723], ["Si", 0.0, 0.8333, 0.1723], ["Si", 0.0, 0.3333, 0.1723], ["C", 1.0, 0.5, 0.1865], ["C", 0.1667, 0.8333, 0.1865], ["C", 0.0, 0.0, 0.1865], ["C", 0.1667, 0.3333, 0.1865], ["C", 0.3333, 0.6667, 0.1865], ["C", 0.3333, 0.1667, 0.1865], ["C", 0.5, 0.5, 0.1865], ["C", 0.6667, 0.8333, 0.1865], ["C", 0.5, 1.0, 0.1865], ["C", 0.6667, 0.3333, 0.1865], ["C", 0.8333, 0.6667, 0.1865], ["C", 0.8333, 0.1667, 0.1865], ["Si", 1.0, 0.5, 0.2297], ["Si", 0.1667, 0.8333, 0.2297], ["Si", 0.0, 0.0, 0.2297], ["Si", 0.1667, 0.3333, 0.2297], ["Si", 0.3333, 0.6667, 0.2297], ["Si", 0.3333, 0.1667, 0.2297], ["Si", 0.5, 0.5, 0.2297], ["Si", 0.6667, 0.8333, 0.2297], ["Si", 0.5, 1.0, 0.2297], ["Si", 0.6667, 0.3333, 0.2297], ["Si", 0.8333, 0.6667, 0.2297], ["Si", 0.8333, 0.1667, 0.2297], ["C", 0.1667, 0.6667, 0.2441], ["C", 0.3333, 0.0, 0.2441], ["C", 0.1667, 0.1667, 0.2441], ["C", 0.3333, 0.5, 0.2441], ["C", 0.5, 0.8333, 0.2441], ["C", 0.5, 0.3333, 0.2441], ["C", 0.6667, 0.6667, 0.2441], ["C", 0.8333, 0.0, 0.2441], ["C", 0.6667, 0.1667, 0.2441], ["C", 0.8333, 0.5, 0.2441], ["C", 0.0, 0.8333, 0.2441], ["C", 0.0, 0.3333, 0.2441], ["H", 0.1667, 0.6667, 0.2685], ["H", 0.3333, 0.0, 0.2685], ["H", 0.1667, 0.1667, 0.2685], ["H", 0.3333, 0.5, 0.2685], ["H", 0.5, 0.8333, 0.2685], ["H", 0.5, 0.3333, 0.2685], ["H", 0.6667, 0.6667, 0.2685], ["H", 0.8333, 0.0, 0.2685], ["H", 0.6667, 0.1667, 0.2685], ["H", 0.8333, 0.5, 0.2685], ["H", 0.0, 0.8333, 0.2685], ["H", 0.0, 0.3333, 0.2685], ["O", 0.8168, 0.1433, 0.6629], ["N", 0.0855, 0.3411, 0.8365], ["O", 0.6517, 0.4611, 0.7164], ["O", 0.1677, 0.3475, 0.6612], ["O", 0.4934, 0.4992, 0.9628], ["N", 0.7002, 0.0392, 0.8476], ["Zr", 0.4742, 0.8163, 0.6931], ["Zr", 0.524, 0.3707, 0.9329], ["N", 0.6489, 0.974, 0.718], ["Zr", 0.8312, 0.4578, 0.6954], ["O", 0.3008, 0.7617, 0.7229], ["N", 0.8237, 0.6656, 0.9572], ["Zn", 0.7066, 0.7184, 0.934], ["O", 0.9142, 0.0188, 0.899], ["N", 0.3503, 0.6727, 0.9593], ["N", 0.7407, 0.0384, 0.7822], ["O", 0.3622, 0.3949, 0.9105], ["Zr", 0.5082, 0.8427, 0.9353], ["O", 0.873, 0.7672, 0.8777], ["Zr", 0.497, 0.3016, 0.7481], ["Zr", 0.0671, 0.9701, 0.8729], ["O", 0.7734, 0.6031, 0.8255], ["O", 0.503, 0.5028, 0.6615], ["Zn", 0.0019, 0.7355, 0.9373], ["Zr", 0.6099, 0.1496, 0.8696], ["Zr", 0.3048, 0.0214, 0.8103], ["O", 0.4097, 0.9146, 0.9035], ["Zr", 0.1163, 0.7497, 0.7517], ["O", 0.653, 0.8168, 0.6638], ["N", 0.5903, 0.7546, 0.9033], ["Zn", 0.6026, 0.0719, 0.7545], ["O", 0.0013, 0.9987, 0.9649], ["O", 0.9387, 0.6144, 0.7786], ["O", 0.1533, 0.9394, 0.7248], ["O", 0.2414, 0.1483, 0.8459], ["O", 0.4964, 0.1375, 0.723], ["N", 0.3177, 0.1654, 0.6649], ["O", 0.8304, 0.3032, 0.72], ["O", 0.3525, 0.203, 0.7877], ["Zr", 0.3243, 0.0183, 0.6916], ["Zr", 0.8929, 0.1363, 0.8154], ["Zn", 0.9708, 0.7575, 0.8124], ["O", 0.4763, 0.6381, 0.7159], ["O", 0.6746, 0.3335, 0.9608], ["O", 0.9353, 0.9875, 0.8393], ["Zr", 0.0314, 0.1386, 0.9335], ["O", 0.2068, 0.6524, 0.779], ["Zn", 0.3767, 0.2992, 0.8738], ["O", 0.1519, 0.4313, 0.7359], ["N", 0.0621, 0.1791, 0.7829], ["O", 0.1711, 0.3233, 0.9638], ["O", 0.4601, 0.1943, 0.9018], ["O", 0.989, 0.4957, 0.6625], ["Zr", 0.1761, 0.2122, 0.689], ["Zr", 0.261, 0.7895, 0.8674], ["O", 0.1397, 0.866, 0.8417], ["Zr", 0.0588, 0.4406, 0.8742], ["Zr", 0.9706, 0.2731, 0.7496], ["O", 0.9939, 0.1336, 0.7196], ["Zn", 0.698, 0.8738, 0.7525], ["O", 0.1203, 0.9034, 0.7837], ["O", 0.4843, 0.999, 0.9616], ["O", 0.3018, 0.2428, 0.7273], ["N", 0.1669, 0.8351, 0.6655], ["O", 0.4271, 0.4603, 0.8433], ["O", 0.3578, 0.178, 0.9618], ["Zn", 0.0017, 0.8359, 0.6859], ["O", 0.7944, 0.8072, 0.7167], ["Zr", 0.5577, 0.5877, 0.8058], ["O", 0.6322, 0.2536, 0.7739], ["Zr", 0.6354, 0.6191, 0.6946], ["O", 0.1369, 0.8406, 0.9025], ["N", 0.0028, 0.0102, 0.666], ["O", 0.916, 0.3474, 0.7904], ["Zr", 0.814, 0.5579, 0.8696], ["O", 0.0367, 0.5924, 0.8488], ["Zn", 0.653, 0.1424, 0.6892], ["O", 0.4235, 0.9584, 0.7862], ["O", 0.8183, 0.6512, 0.6647], ["O", 0.0028, 0.4938, 0.9623], ["O", 0.9014, 0.4682, 0.8994], ["O", 0.4204, 0.009, 0.8474], ["Zr", 0.2317, 0.2952, 0.8129], ["O", 0.6502, 0.4839, 0.8986], ["Zr", 0.8279, 0.9918, 0.6925], ["Zr", 0.3107, 0.009, 0.9292], ["O", 0.626, 0.7569, 0.8359], ["O", 0.1773, 0.0947, 0.9113], ["O", 0.67, 0.8558, 0.9634], ["O", 0.179, 0.8556, 0.9626], ["O", 0.3499, 0.4637, 0.7846], ["Zr", 0.2653, 0.4928, 0.9316], ["O", 0.7139, 0.3408, 0.8447], ["O", 0.6196, 0.4798, 0.7774], ["O", 0.9942, 0.6386, 0.7156], ["O", 0.8621, 0.1742, 0.9624], ["N", 0.4826, 0.9869, 0.666], ["Zr", 0.7701, 0.4269, 0.7972], ["O", 0.0421, 0.3296, 0.9149], ["N", 0.2499, 0.5959, 0.8916], ["O", 0.3279, 0.6641, 0.6617], ["N", 0.5367, 0.7359, 0.7784], ["Zn", 0.4383, 0.6241, 0.8703], ["Zr", 0.8446, 0.3284, 0.9355], ["Zr", 0.5482, 0.8928, 0.8112], ["O", 0.3687, 0.7377, 0.838], ["Zn", 0.157, 0.6611, 0.6825], ["O", 0.6822, 0.3272, 0.663], ["Zr", 0.3386, 0.6052, 0.7534], ["Zn", 0.136, 0.0805, 0.7555], ["O", 0.7119, 0.1641, 0.9082], ["Zr", 0.7451, 0.888, 0.8699], ["Zn", 0.0994, 0.5112, 0.8101]]}, "definitions": "The barrier for holes is the channel's valence edge less the insulator's, and that for electrons is the insulator's conduction edge less the channel's. By our own rule, the glass's valence edge passes over one filled level for every 20 anions, which in oxides usually puts it 0.2 to 0.7 eV under the highest, and with nitrogen can put it further. Its conduction edge passes over up to as many empty levels that are spread over fewer than ten atoms.", "run_times": ["r²SCAN and HSE06 on the channel's crystal (8 atoms): 8 s on 16 vCPUs (Intel Xeon).", "melt, quench and vibrations of the glass with PET-MAD, 6 runs (109 atoms): 2,217 to 3,262 s each on 4 vCPUs (AMD EPYC).", "r²SCAN relaxation of the glass in the DFT code, 6 runs (109 atoms): 235 to 1,387 s each on 16 vCPUs (AMD EPYC, Intel Xeon).", "levels of the glass in the DFT code, once with HSE06 and twice with dielectric-dependent PBE0, 6 runs (109 atoms): 264 to 502 s each on 16 vCPUs (AMD EPYC, Intel Xeon).", "melt and quench of the insulator on the channel with PET-MAD, 10 runs (281 atoms): 1,092 to 2,116 s each on 16 vCPUs (AMD EPYC, Intel Xeon).", "r²SCAN relaxation of the stack in the DFT code, 10 runs (377 atoms): 192 to 466 s each on 16 vCPUs (AMD EPYC, Intel Xeon)."]}